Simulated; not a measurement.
{"formula": "Zr5Ge2As", "space_group": "I4/mcm", "property": "relaxed structure and formation energy", "method": {"name": "r²SCAN", "program": "dft", "known_error": "On alloys and other crystals with few anions or none in our tests, it missed measured formation enthalpies by 0.05 eV per atom and volumes by 1.5% on average. Its competing phases and elements may have used any of our builds. Put on one zero, their energies agreed within 0.13 meV per atom in nine of ten, but about one magnetic run in fifty ended in another state."}, "notes": ["A learned potential took the relaxation's first steps, and DFT finished it. No distortion of lower symmetry was looked for, except any that an order of spins or orbitals brings, so the crystal may be unstable against one.", "The hull is built from a list of measured and predicted phases of these elements, in the same method. Most of those were relaxed by a learned potential and then loosely by DFT, which in a few left the potential's cell as it was.", "In our tests the cohesive energies of 22 transition metals missed by 0.4 eV per atom on average, and a compound carries its elements' errors in proportion.", "The states at the Fermi level are averaged over about 0.1 eV.", "A label such as Zr1 counts that element's sites, in the structure's order.", "The formation energy is relative to ω-Zr (lower in r²SCAN than its usual form), diamond Ge and black As (not its usual form).", "Our list of phases has no other structure of this formula, so none was compared."], "values": {"formation_energy_eV_per_atom": -0.914, "energy_above_hull_meV_per_atom": 52, "cohesive_energy_eV_per_atom": 5.8, "band_gap_eV": 0.0, "states_at_fermi_level_per_eV_per_atom": 0.69, "unenhanced_sommerfeld_coefficient_mJ_per_K2_per_mol_of_atoms": 1.62, "density_g_per_cm3": 7.16, "volume_Å3_per_atom": 19.61, "magnetic_order": "none", "dimensions_of_bonding": 3, "is_polar": false, "nearest_neighbours_Å": {"Ge–Ge": 2.7, "Zr–Ge": 2.74, "Zr–As": 2.92}, "neighbours": {"Zr1": "4 Ge at 2.74 Å, 2 As at 3.17 Å and 8 Zr at 3.26 Å", "Zr2": "3 Ge (1 at 2.77 and 2 at 2.84 Å), 2 As at 2.92 Å and 11 Zr at 3.07 to 3.81 Å", "Ge": "1 Ge at 2.70 Å and 8 Zr (2 at 2.74, 2 at 2.77 and 4 at 2.84 Å)", "As": "10 Zr (8 at 2.92 and 2 at 3.17 Å)"}, "lowest_mixture_of_other_formulas": [{"formula": "Zr5Ge3", "space_group": "P6_3/mcm", "share_of_atoms": 0.667, "formation_energy_eV_per_atom": -0.874, "structure_is_from": "the Materials Project"}, {"formula": "Zr7As4", "space_group": "C2/m", "share_of_atoms": 0.229, "formation_energy_eV_per_atom": -1.126, "structure_is_from": "the Materials Project"}, {"formula": "Zr3As2", "space_group": "Pnma", "share_of_atoms": 0.104, "formation_energy_eV_per_atom": -1.201, "structure_is_from": "the Materials Project"}], "energy_above_that_mixture_meV_per_atom": 52}, "structure": {"cell": {"a": 7.038, "c": 12.666}, "sites": [["Zr", "4c", 0, 0, 0], ["Zr", "16l", 0.1617, 0.6617, 0.1505], ["Ge", "8h", 0.3642, 0.8642, 0], ["As", "4a", 0, 0, 0.25]], "relaxed_in": "r²SCAN", "before_relaxation": {"source": "a calculated one from the Alexandria database", "space_group": "I4/mcm", "cell": {"a": 7.066, "c": 12.681}, "sites": [["Zr", "4c", 0, 0, 0], ["Zr", "16l", 0.1617, 0.6617, 0.1508], ["Ge", "8h", 0.3642, 0.8642, 0], ["As", "4a", 0, 0, 0.25]]}}, "notes_on_the_results": {"notes": ["No lower state came from starting with parallel or opposed spins."]}, "run_times": {"relaxation_and_ground_state": ["The learned potential PET-MAD, first guess at the structure, which DFT may not use (16 atoms): 9 s on 4 vCPUs (Intel Xeon).", "r²SCAN single point, 8 runs (16 atoms): from 7 s (5×5×5 k-mesh, light settings) to 16 s (288 k-points) on 4 vCPUs (AMD EPYC), summing to 1.8 min.", "r²SCAN single point, 5 runs (spin-polarised, light settings): from 13 s to 45 s (both of those: 16 atoms, 5×5×5 k-mesh) on 16 vCPUs (Intel Xeon), summing to 2.0 min.", "r²SCAN relaxation (16 atoms, 147 k-points, 5 steps): 7 s on 16 vCPUs (AMD EPYC).", "r²SCAN single point with band energies (16 atoms, 144 k-points, bands at 90 k-points): 16 s on 16 vCPUs (Intel Xeon).", "Together these used 46 vCPU-minutes."]}}